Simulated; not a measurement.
{"formula": "Ca3Ni2Ge2", "space_group": "Pbcm", "property": "electric field gradients and quadrupole couplings", "method": {"name": "r²SCAN", "program": "our DFT code", "known_error": "In our tests on 74 crystals, 83 quadrupole couplings of various elements lay typically 10% from the measured ones, and within 25% four times in five, though small ones can be far off."}, "notes": ["The gradients are for atoms at rest. Vzz is the tensor's principal value of largest size. A coupling is the size of eQVzz/h, for the isotope's tabulated quadrupole moment Q (Stone, IAEA, INDC(NDS)-0833, 2021). A site's number counts its element's sites in the structure's order.", "The gradient at Ni is less sure than the known error says. In our repeats of gradients over 0.3 × 10²¹ V/m² that passed our other checks, our DFT code's and VASP's sizes differed by over a quarter at 17 of 48 sites of Ni and 12 of 44 of Ir, against 4% of all others."], "caution": "Some of these results are doubtful; see the notes after them.", "structure": {"cell": {"a": 5.575, "b": 7.974, "c": 12.819}, "sites": [["Ca", "4d", 0.1503, 0.2406, 0.25], ["Ca", "8e", 0.3658, 0.6138, 0.6034], ["Ni", "8e", 0.1158, 0.5238, 0.0834], ["Ge", "4c", 0.1097, 0.25, 0], ["Ge", "4d", 0.3236, 0.5878, 0.25]], "relaxed_in": "r²SCAN", "starting_structure": "a calculated one from the Alexandria database"}, "values": {"sites": {"Ca1": {"Vzz_1e21_V_per_m2": -2.44, "asymmetry": 0.78, "Vzz_axis": "at 24° to its shortest bond (to Ge)", "isotope": "43Ca", "quadrupole_coupling_size_MHz": 2.41, "highest_NQR_line_MHz": 0.483}, "Ca2": {"Vzz_1e21_V_per_m2": 3.32, "asymmetry": 0.96, "Vzz_axis": "at 82° to its shortest bond (to Ni)", "isotope": "43Ca", "quadrupole_coupling_size_MHz": 3.28, "highest_NQR_line_MHz": 0.632}, "Ni": {"Vzz_1e21_V_per_m2": 4.19, "asymmetry": 0.54, "isotope": "61Ni", "quadrupole_coupling_size_MHz": 16.4, "highest_NQR_line_MHz": 8.59}, "Ge1": {"Vzz_1e21_V_per_m2": -5.11, "asymmetry": 0.1, "isotope": "73Ge", "quadrupole_coupling_size_MHz": 24.2, "highest_NQR_line_MHz": 4.03}, "Ge2": {"Vzz_1e21_V_per_m2": -4.28, "asymmetry": 0.07, "isotope": "73Ge", "quadrupole_coupling_size_MHz": 20.3, "highest_NQR_line_MHz": 3.38}}}, "ground_state": {"method": "r²SCAN", "program": "our DFT code", "energy_above_hull_meV_per_atom": 2, "magnetic_order": "none"}, "notes_on_the_results": {"notes": ["At Ni, Ge1 and Ge2, a coarser mesh of k-points may change the gradient by up to a quarter, or by 0.04 × 10²¹ V/m² where it is small.", "Where the asymmetry is near 1, Vzz's sign and axis say little."]}, "run_times": {"this_property": ["Our DFT code, r²SCAN single point with electric field gradients, 2 runs (28 atoms): 30 s (180 k-points) and 31 s (108 k-points) on 16 vCPUs."]}}